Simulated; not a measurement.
{"formula": "RhAl2", "space_group": "Fd-3m", "property": "optical response and colour of a metal", "method": {"name": "r²SCAN", "program": "dft", "known_error": "In our tests on 21 metals, its reflectance near 633 nm missed the measured one by 4 percentage points in the median, but by 19 to 28 in copper, TiN and AuAl₂, and in an earlier test by 38 in VN."}, "notes": ["The spectrum is that of independent particles, without local fields or spin–orbit coupling. The free electrons' damping isn't calculated, but taken as 0.1 eV. The transitions between bands are smeared by 0.1 eV, and their lifetimes, which would smooth peaks and dips, are left out.", "A reflectance is a flat surface's at normal incidence, and the colour is that of its mirror reflection in daylight. They and ε are means over polarisations. The film is free-standing and has that mean ε, and the sunlight is AM1.5G. The sphere is far smaller than the wavelength, and a value for a range is a mean over photon energy.", "The lowest plasmon is taken as the first energy at which ε₁ rises through zero with an ε₂ under 2, or under 5 if that zero is sharp. The strongest peak of energy loss can lie far higher. Over 8 eV ε₁ often grazes zero, so the plasmon can be many eV wide, and another zero could have counted. Its energy hasn't been tested against measurement."], "values": {"unscreened_plasma_energy_of_free_electrons_eV": 3.86, "lowest_plasmon_eV": 19.65, "interband_onset_eV": null, "reflectance_percent": {"450 nm": 52, "550 nm": 54, "633 nm": 56, "650 nm": 55}, "permittivity_at_633_nm": {"ε1": 3.7, "ε2": 26}, "interband_ε2": {"0.5 eV": 37, "0.75 eV": 26, "1 eV": 10, "1.25 eV": 13, "1.5 eV": 23, "2 eV": 25, "3 eV": 12, "5 eV": 8.6}, "colour_CIELAB": {"L*": 79, "a*": 0, "b*": 2, "C*": 2}, "sunlight_absorbed_by_an_opaque_piece_percent": 46, "daylight_through_a_10_nm_film_percent": 21, "absorption_of_a_small_sphere_in_water_um2_per_um3": {"400 to 700 nm": 15, "700 to 1350 nm": 5.6}, "mean_interband_ε2_from_800_to_2500_nm": 19}, "structure": {"origin_choice": 2, "cell": {"a": 11.261}, "sites": [["Rh", "32e", 0.2229, 0.2229, 0.2229], ["Al", "16c", 0, 0, 0], ["Al", "48f", 0.4232, 0.125, 0.125]], "relaxed_in": "r²SCAN", "starting_structure": "a calculated one from the Alexandria database"}, "ground_state": {"method": "r²SCAN", "program": "dft", "energy_above_hull_meV_per_atom": 33, "magnetic_order": "none"}, "notes_on_the_results": {"notes": ["The mean ε₁ first rises through zero at 1.05 eV, but with an ε₂ of 9.9 that is too damped to count as a plasmon. The lowest zero that is sharp, or has little loss, is the plasmon at 19.65 eV.", "Up to 8 eV, the mean ε₂ of the transitions between bands has a local peak of 26 at 1.9 eV. It is already over 1 at 0.3 eV, the lowest energy that is looked at, so no onset is given. A clear window, in which it stays under 1 just above the plasmon, is looked for only where the plasmon lies under 5 eV.", "Between 0.5 and 5 eV, a small sphere of it in water absorbs with its most prominent peak at 1.04 eV, where its cross-section for each volume is 10 μm² per μm³ and ε is −1.3 + 10i. By 5 eV that cross-section has risen further, to 57. The sphere's plasmon needs ε₁ near −3.5 and a small ε₂."]}, "run_times": {"this_property": ["r²SCAN single point with independent-particle optics (24 atoms, 6×6×6 k-mesh, 243 bands, k·p interpolation between the k-points): 99 s on 4 vCPUs (AMD EPYC)."]}}